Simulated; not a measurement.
{"formula": "Cu2CdSiTe2Se2", "space_group": "Fmm2", "property": "piezoelectric response", "method": {"name": "r²SCAN+rVV10, from the Berry phases and stresses of strained cells, the Born charges and the vibrations at Γ, at 0 K, with the response to a field in r²SCAN", "program": "dft", "known_error": "In our tests of r²SCAN on three crystals like wurtzite, d₃₃ was 2 to 20% from the measured one, and a soft crystal's coefficients, or those whose electrons' and atoms' parts largely cancel, can be much further off."}, "notes": ["The coefficients are the independent ones of one domain, in Voigt's notation, with x along a and y in the plane of a and b. e is for a held strain, and d for a free crystal. Both change sign in the inverted crystal.", "The values leave out spin–orbit coupling.", "The remaining notes are on the crystal's structure and ground state.", "r²SCAN+rVV10 puts Cu's and Ag's filled d levels too high, so such a compound's gap is typically 0.6 to 1.1 eV too narrow, and can close."], "caution": "Some of these results are doubtful; see the notes after them.", "values": {"largest_longitudinal_e_C_per_m2": 0.12, "largest_longitudinal_d_pC_per_N": 2.2, "largest_shear_d_pC_per_N": 4.4, "size_of_hydrostatic_d_pC_per_N": 0.2, "largest_longitudinal_g_mV_m_per_N": 21.1, "largest_thickness_coupling_k2_percent": 0.1, "largest_shear_thickness_coupling_k2_percent": 0.6, "largest_clamped_film_e31f_C_per_m2": 0.17, "largest_harvesting_figure_GPa": 0.26, "e_C_per_m2": {"e15": -0.14, "e24": 0.14, "e31": -0.03, "e32": -0.01, "e33": 0.07}, "d_pC_per_N": {"d15": -4.4, "d24": 4.2, "d31": -1.2, "d32": -0.7, "d33": 2.2}, "elastic_constants_GPa": {"C11": 101, "C12": 34.1, "C13": 53.5, "C22": 106, "C23": 50.7, "C33": 78.0, "C44": 32.6, "C55": 32.7, "C66": 15.3}}, "structure": {"cell": {"a": 8.347, "b": 8.419, "c": 11.27}, "sites": [["Cu", "8b", 0.25, 0.25, 0], ["Cd", "4a", 0, 0, 0.2271], ["Si", "4a", 0, 0, 0.7296], ["Te", "8c", 0, 0.2308, 0.8715], ["Se", "8d", 0.2215, 0, 0.6047]], "relaxed_in": "r²SCAN+rVV10", "starting_structure": "a calculated one from the Open Quantum Materials Database"}, "ground_state": {"method": "r²SCAN+rVV10", "program": "dft", "energy_above_hull_meV_per_atom": 32, "magnetic_order": "none"}, "notes_on_the_results": {"notes": ["The longitudinal e is largest in size along (x, y, z) = (0.00, 0.75, 0.67), at +0.12 C/m². Of that, −0.62 comes from the electrons with the atoms held, and +0.74 from the atoms' shifts.", "A plate's most nearly longitudinal thickness vibration has a coupling k² of up to 0.1%, with the plate's normal along (x, y, z) = (0.00, 0.71, 0.70). Along it, the static permittivity with the cell held is 12.0, and the stiffness against stretching is 104 GPa. A shear thickness vibration's k² is up to 0.6%, with the normal along a. Its motion is along (x, y, z) = (0.00, 0.00, 1.00), with an e of 0.14 C/m² in size and a stiffness at zero field of 32.7 GPa. The static permittivity along that normal is 12.4.", "In a film that its substrate holds in the plane, the transverse coefficient e₃₁,f, which is the charge on its faces for a stretch in the plane, is up to 0.17 C/m² in size, with the film's normal along (x, y, z) = (0.79, 0.00, 0.62). With that normal, e₃₁,f is +0.17 C/m² for a stretch along (x, y, z) = (−0.62, 0.00, 0.79), against +0.04 for one across that. Of the +0.17, −0.57 comes from the electrons with the atoms held, and +0.74 from the atoms' shifts. The harvesting figure e₃₁,f²/ε is up to 0.26 GPa, with the normal along (x, y, z) = (0.79, 0.00, 0.62), where the film's relative permittivity is 12.1.", "In size, the largest longitudinal d is 2.2 pC/N, along (x, y, z) = (0.00, 0.38, 0.92). The largest voltage coefficient g of a plate with electrodes on its faces, which is d over the free crystal's permittivity, both along its normal, is 21.1 mV m/N, along c. The largest shear coefficient of any cut is 4.4 pC/N in size, with the field along a, and the shear in a plane that contains the field. The hydrostatic coefficient, which is the polarisation that an equal pressure on all sides gives, is 0.2 pC/N in size. For a field along the polar axis, in whichever sense gives the larger result, the least of the three principal strain coefficients is −1.2 pC/N.", "The electrons' and the atoms' parts largely cancel, so e and the figures that follow from it are rough."]}, "run_times": {"this_property": ["r²SCAN+rVV10 finite-difference Γ-point phonons with their ground state (8 atoms, 200 k-points): 2.5 min on 16 vCPUs (AMD EPYC).", "r²SCAN DFPT permittivity and Born charges with their ground state (8 atoms, 200 k-points, further k-points of its own for the field's response): 70 s on 16 vCPUs (AMD EPYC).", "r²SCAN+rVV10 single point with Berry-phase polarisation, 7 runs (8 atoms, 8×8×8 k-mesh): 61 to 85 s each on 16 vCPUs (AMD EPYC), summing to 8.8 min.", "Together these used 3.3 vCPU-hours."]}}